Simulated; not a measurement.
{"series": "CH3CH(CH3)OH* → CH3CH(CH2)OH* + H*, on the clean faces of conductors", "what_changes": "the face", "about": "These values are gathered from the members' own records, and the series may have further members that aren't given here. A pair of members is compared in the methods that have both. The methods disagree on it if two put it in opposite orders, each by more than any stated margin, and it's otherwise too close to tell if one is within that margin. Signs are counted likewise. A percentage is null where the mean size is within the margin. Agreement between methods doesn't show that they're right.", "quantities": [{"quantity": "the reaction's energy, in eV", "methods_and_checks": ["Plane-wave PAW DFT. rev-vdW-DF2 made the structures and vibrations, from starts that learned potentials proposed, and r²SCAN+rVV10, optB88-vdW and RPBE are single points on those structures. optB88-vdW is close kin to rev-vdW-DF2, so their agreement shows little, and RPBE has no dispersion, so it binds large fragments too weakly. A star marks what is adsorbed. Each fragment is alone in its cell on a clean face, where a film that grows is crowded and rough. Energies are electronic, with no zero-point energy unless they say so. Against 9 binding energies of H, O and small molecules on Ru, Rh and Ir, derived from measurements, the mean absolute error was 0.33 eV (29% of the mean size) in rev-vdW-DF2, 0.49 (43%) in r²SCAN+rVV10, 0.33 (29%) in optB88-vdW and 0.29 (25%) in RPBE. In rev-vdW-DF2, all of them were too strong. RPBE's error is mostly that of NH₃ and two alkanes, which it binds too weakly or not at all. In rev-vdW-DF2, 7 differences between them of over 0.2 eV (0.61 on average) were 25% off, and 100% had the right sign. So rev-vdW-DF2 missed our pass mark (0.2 eV and 25%, with differences under 50% off and 85% right in sign). Trends between faces are barely tested. No measured case had a halogen, a precursor or a large ligand, or was on Mo or a compound."], "members": [{"member": "Co(0001)", "rev-vdW-DF2": 0.11, "r²SCAN+rVV10": 0.01, "optB88-vdW": 0.23, "RPBE": 0.54}, {"member": "Cu(111)", "rev-vdW-DF2": 0.82, "r²SCAN+rVV10": 0.65, "optB88-vdW": 0.88, "RPBE": 1.08}, {"member": "Ir(111)", "rev-vdW-DF2": -0.21, "r²SCAN+rVV10": -0.34, "optB88-vdW": -0.14, "RPBE": 0.07}, {"member": "Mo(110)", "rev-vdW-DF2": -0.52, "r²SCAN+rVV10": -0.64, "optB88-vdW": -0.44, "RPBE": -0.16}, {"member": "Ni(111)", "rev-vdW-DF2": 0.15, "r²SCAN+rVV10": 0.12, "optB88-vdW": 0.21, "RPBE": 0.46}, {"member": "Pt(111)", "rev-vdW-DF2": -0.1, "r²SCAN+rVV10": -0.28, "optB88-vdW": 0.01, "RPBE": 0.2}, {"member": "Rh(111)", "rev-vdW-DF2": 0.0, "r²SCAN+rVV10": -0.11, "optB88-vdW": 0.08, "RPBE": 0.27}, {"member": "Ru(0001)", "rev-vdW-DF2": -0.24, "r²SCAN+rVV10": -0.37, "optB88-vdW": -0.09, "RPBE": 0.12}, {"member": "W(110)", "rev-vdW-DF2": -0.56, "r²SCAN+rVV10": -0.76, "optB88-vdW": -0.45, "RPBE": -0.25}], "agreement": {"margin": 0.05, "all methods but RPBE": {"on_each_member's_sign": {"agree": 6, "disagree": 1, "too_close_to_tell": 2}, "on_each_pair's_order": {"agree": 33, "disagree": 0, "too_close_to_tell": 3}}, "all methods": {"on_each_member's_sign": {"agree": 4, "disagree": 4, "too_close_to_tell": 1}, "on_each_pair's_order": {"agree": 33, "disagree": 1, "too_close_to_tell": 2}}, "r²SCAN+rVV10 against rev-vdW-DF2": {"on_each_member's_sign": {"agree": 7, "disagree": 0, "too_close_to_tell": 2}, "on_each_pair's_order": {"agree": 33, "disagree": 0, "too_close_to_tell": 3}, "mean_difference": -0.13, "mean_absolute_difference_as_percent_of_the_mean_size": 43.2, "mean_absolute_difference_in_changes_between_members_as_percent_of_their_mean_size": 12.4}, "optB88-vdW against rev-vdW-DF2": {"on_each_member's_sign": {"agree": 7, "disagree": 0, "too_close_to_tell": 2}, "on_each_pair's_order": {"agree": 33, "disagree": 0, "too_close_to_tell": 3}, "mean_difference": 0.0933, "mean_absolute_difference_as_percent_of_the_mean_size": 31.0, "mean_absolute_difference_in_changes_between_members_as_percent_of_their_mean_size": 7.7}, "RPBE against rev-vdW-DF2": {"on_each_member's_sign": {"agree": 5, "disagree": 3, "too_close_to_tell": 1}, "on_each_pair's_order": {"agree": 33, "disagree": 0, "too_close_to_tell": 3}, "mean_difference": 0.32, "mean_absolute_difference_as_percent_of_the_mean_size": 106.3, "mean_absolute_difference_in_changes_between_members_as_percent_of_their_mean_size": 13.3}}}, {"quantity": "the barrier, as the rise from the reactants to the highest of them, the top and the products, in eV", "methods_and_checks": ["Plane-wave PAW DFT. rev-vdW-DF2 made the structures and vibrations, from starts that learned potentials proposed, and r²SCAN+rVV10, optB88-vdW and RPBE are single points on those structures. optB88-vdW is close kin to rev-vdW-DF2, so their agreement shows little, and RPBE has no dispersion, so it binds large fragments too weakly. A star marks what is adsorbed. Each fragment is alone in its cell on a clean face, where a film that grows is crowded and rough. Energies are electronic, with no zero-point energy unless they say so. Against 15 barriers of small molecules on Ru, Rh, Ir and NiAl, derived from measurements (three are those of functionals that match molecular beams, one of them RPBE), the mean absolute error was 0.41 eV (46% of the mean size) in rev-vdW-DF2, 0.50 (55%) in r²SCAN+rVV10, 0.35 (39%) in optB88-vdW and 0.16 (18%) in RPBE. On average rev-vdW-DF2 put the 7 from the gas 0.56 eV (77%) too low, the 5 splittings on the surface 0.29 eV (31%) too low and the 3 recombinations 0.28 eV (22%) too high. In rev-vdW-DF2, 29 differences between them of over 0.2 eV (0.87 on average) were 58% off, and 86% had the right sign. So rev-vdW-DF2 missed our pass mark (0.2 eV and 25%, with differences under 50% off and 85% right in sign). RPBE met it. Trends between faces are barely tested. No measured case had a halogen, a precursor or a large ligand, or was on Mo or a silicide."], "members": [{"member": "Co(0001)", "rev-vdW-DF2": 0.86, "r²SCAN+rVV10": 0.95, "optB88-vdW": 0.96, "RPBE": 1.17}, {"member": "Cu(111)", "rev-vdW-DF2": 1.48, "r²SCAN+rVV10": 1.39, "optB88-vdW": 1.57, "RPBE": 1.76}, {"member": "Ir(111)", "rev-vdW-DF2": 0.66, "r²SCAN+rVV10": 0.59, "optB88-vdW": 0.78, "RPBE": 0.91}, {"member": "Mo(110)", "rev-vdW-DF2": 0.69, "r²SCAN+rVV10": 0.69, "optB88-vdW": 0.77, "RPBE": 0.97}, {"member": "Ni(111)", "rev-vdW-DF2": 0.81, "r²SCAN+rVV10": 0.83, "optB88-vdW": 0.91, "RPBE": 1.09}, {"member": "Pt(111)", "rev-vdW-DF2": 0.8, "r²SCAN+rVV10": 0.73, "optB88-vdW": 0.92, "RPBE": 1.07}, {"member": "Rh(111)", "rev-vdW-DF2": 0.68, "r²SCAN+rVV10": 0.63, "optB88-vdW": 0.78, "RPBE": 0.92}, {"member": "Ru(0001)", "rev-vdW-DF2": 0.6, "r²SCAN+rVV10": 0.57, "optB88-vdW": 0.71, "RPBE": 0.86}, {"member": "W(110)", "rev-vdW-DF2": 0.68, "r²SCAN+rVV10": 0.65, "optB88-vdW": 0.77, "RPBE": 0.9}], "agreement": {"margin": 0.05, "all methods but RPBE": {"on_each_member's_sign": {"agree": 9, "disagree": 0}, "on_each_pair's_order": {"agree": 25, "disagree": 0, "too_close_to_tell": 11}}, "all methods": {"on_each_member's_sign": {"agree": 9, "disagree": 0}, "on_each_pair's_order": {"agree": 24, "disagree": 0, "too_close_to_tell": 12}}, "r²SCAN+rVV10 against rev-vdW-DF2": {"on_each_member's_sign": {"agree": 9, "disagree": 0}, "on_each_pair's_order": {"agree": 26, "disagree": 0, "too_close_to_tell": 10}, "mean_difference": -0.0256, "mean_absolute_difference_as_percent_of_the_mean_size": 6.2, "mean_absolute_difference_in_changes_between_members_as_percent_of_their_mean_size": 25.6}, "optB88-vdW against rev-vdW-DF2": {"on_each_member's_sign": {"agree": 9, "disagree": 0}, "on_each_pair's_order": {"agree": 27, "disagree": 0, "too_close_to_tell": 9}, "mean_difference": 0.101, "mean_absolute_difference_as_percent_of_the_mean_size": 12.5, "mean_absolute_difference_in_changes_between_members_as_percent_of_their_mean_size": 6.4}, "RPBE against rev-vdW-DF2": {"on_each_member's_sign": {"agree": 9, "disagree": 0}, "on_each_pair's_order": {"agree": 26, "disagree": 0, "too_close_to_tell": 10}, "mean_difference": 0.266, "mean_absolute_difference_as_percent_of_the_mean_size": 32.9, "mean_absolute_difference_in_changes_between_members_as_percent_of_their_mean_size": 12.4}}}]}